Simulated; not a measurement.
{"formula": "Lu2O2(SO4)", "space_group": "C2/c", "property": "relaxed structure and formation energy", "method": {"name": "r²SCAN", "program": "dft", "known_error": "On oxides and halides in our tests, it missed measured formation enthalpies by 0.07 eV per atom and volumes by 1% on average. Its competing phases and elements may have used any of our builds. Put on one zero, their energies agreed within 0.13 meV per atom in nine of ten, but about one magnetic run in fifty ended in another state."}, "notes": ["A learned potential took the relaxation's first steps, and DFT finished it. No distortion of lower symmetry was looked for, except any that an order of spins or orbitals brings, so the crystal may be unstable against one.", "The hull is built from a list of measured and predicted phases of these elements, in the same method. Most of those were relaxed by a learned potential and then loosely by DFT, which in a few left the potential's cell as it was.", "A label such as O1 counts that element's sites, in the structure's order.", "The gap in r²SCAN is typically 20 to 30% too narrow, by our tests."], "caution": "Some of these results are doubtful; see the notes after them.", "values": {"formation_energy_eV_per_atom": -2.886, "energy_above_hull_meV_per_atom": 0, "cohesive_energy_eV_per_atom": 6.07, "band_gap_eV": 6.05, "gap_is_direct": false, "least_direct_gap_eV": 6.11, "density_g_per_cm3": 7.87, "volume_Å3_per_atom": 11.21, "magnetic_order": "none", "dimensions_of_bonding": 3, "is_polar": false, "nearest_neighbours_Å": {"S–O": 1.46, "Lu–O": 2.2}, "neighbours": {"Lu": "8 O at 2.20 to 2.69 Å [1 more O at 2.91 Å]", "S": "4 O (2 at 1.46 and 2 at 1.49 Å)", "O1": "1 S at 1.49 Å and 2 Lu at 2.47 and 2.48 Å", "O2": "1 S at 1.46 Å and 2 Lu at 2.57 and 2.69 Å", "O3": "4 Lu at 2.20 to 2.28 Å"}, "shortest_distances_of_other_pairs_Å": {"Lu–Lu": 3.38}, "lowest_mixture_of_other_formulas": [{"formula": "Lu2(SO4)3", "space_group": "R-3c", "share_of_atoms": 0.63, "formation_energy_eV_per_atom": -2.295, "structure_is_from": "the Materials Project"}, {"formula": "Lu2O3", "space_group": "Ia-3", "share_of_atoms": 0.37, "formation_energy_eV_per_atom": -3.86, "structure_is_from": "the Materials Project"}], "energy_above_that_mixture_meV_per_atom": -12}, "structure": {"cell": {"a": 13.087, "b": 4.11, "c": 7.904, "beta": 108.33}, "sites": [["Lu", "8f", 0.173, 0.0108, 0.0847], ["S", "4e", 0, 0.4441, 0.25], ["O", "8f", -0.0002, 0.2294, 0.4015], ["O", "8f", 0.0968, 0.3532, 0.8006], ["O", "8f", 0.2447, 0.4781, 0.6231]], "relaxed_in": "r²SCAN", "before_relaxation": {"source": "a guess, made by putting other elements into another crystal's structure, and relaxing or resizing it with learned potentials", "space_group": "C2/c", "cell": {"a": 13.069, "b": 4.108, "c": 7.864, "beta": 108.15}, "sites": [["Lu", "8f", 0.173, 0.0103, 0.0848], ["S", "4e", 0, 0.4434, 0.25], ["O", "8f", 0.0002, 0.2288, 0.4026], ["O", "8f", 0.0969, 0.3543, 0.7998], ["O", "8f", 0.2448, 0.4784, 0.6229]]}}, "notes_on_the_results": {"notes": ["Through its 8 O, Lu shares edges with 7 Lu, and corners with 2 Lu and 4 S. Through its 4 O, S shares corners with 8 Lu.", "The formation energy is relative to hcp Lu (ferromagnetic in r²SCAN, unlike the real metal; the moments lower that metal by about 25 meV per Lu atom), orthorhombic S₈ and O₂ molecules.", "Learned potentials relaxed some other structures of this formula and put them higher, and DFT didn't calculate them, so one may still be lower. The nearest is in space group I-42m, and is estimated to lie about 50 meV per atom higher.", "The relaxed crystal is itself among the listed phases, one built by analogy with a form of La₂SO₆.", "No moments survive from a start with parallel spins.", "The band gap is indirect, from a point near k = (0.86, 0.25, −0.39) to Γ. The least direct gap lies at Γ. Here k is in the reciprocal axes of the conventional cell."]}, "run_times": {"relaxation_and_ground_state": ["The learned potential PET-MAD, first guess at the structure, which DFT may not use (18 atoms): 13 s on 4 vCPUs (AMD EPYC).", "r²SCAN single point (18 atoms, 60 k-points, spin-polarised): 31 s on 4 vCPUs (Intel Xeon).", "r²SCAN single point (18 atoms, 200 k-points): 10 s on 16 vCPUs (Intel Xeon).", "r²SCAN relaxation (18 atoms, 60 k-points, 6 steps): 7 s on 16 vCPUs (AMD EPYC).", "r²SCAN single point with band energies (18 atoms, 60 k-points, bands at 87 k-points): 9 s on 16 vCPUs (Intel Xeon).", "r²SCAN single point with band energies (18 atoms, 60 k-points, bands at 26 k-points): 19 s on 4 vCPUs (Intel Xeon).", "Together these used 11 vCPU-minutes."]}}